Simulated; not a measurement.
{"formula": "NaMgSbTe3", "space_group": "P2_1/m", "property": "Bader charges", "method": {"name": "r²SCAN+rVV10, with Bader's analysis of the density", "program": "our DFT code", "known_error": "In our tests on over 100 crystals, our DFT code's and VASP's mean charges of an element differed by 0.01 e in the median, and by about 0.3 e at most, in perchlorates, where our DFT code's match a calculation with all the electrons."}, "notes": ["Sites are numbered by element in the order of the structure's list, and are given only where an element's atoms differ by 0.05 e or more.", "A Bader charge is not an oxidation state: in a salt it's usually smaller, and in an alloy it also counts how the atoms share the space.", "Our own script averages the atoms' charges, and gives any maximum of the density on a bond between two like atoms of a non-metal or metalloid to those atoms.", "The values leave out spin–orbit coupling.", "The remaining notes are on the crystal's structure and ground state.", "Without spin–orbit coupling, a narrow gap in r²SCAN+rVV10 of a compound of Sb, Te, Hg or Tl can be too wide as well as too narrow.", "With spin–orbit coupling a gap in r²SCAN+rVV10 is usually too narrow, so it needn't be nearer the real one than the gap without."], "caution": "The crystal's structure or ground state is in some doubt; see the notes after the results.", "values": {"mean_charges_e": {"Na": 0.87, "Mg": 1.59, "Sb": 0.66, "Te": -1.04}, "charges_of_unlike_sites_e": {"Te1": -0.96, "Te2": -0.63, "Te3": -1.53}, "mean_basin_volumes_Å3": {"Na": 11.3, "Mg": 7.2, "Sb": 26.0, "Te": 49.9}}, "structure": {"cell": {"a": 9.116, "b": 4.41, "c": 10.012, "beta": 102}, "sites": [["Na", "2e", 0.1941, 0.25, 0.2333], ["Mg", "2e", 0.0912, 0.25, 0.6063], ["Sb", "2e", 0.667, 0.25, 0.1282], ["Te", "2e", 0.1048, 0.25, 0.8858], ["Te", "2e", 0.5695, 0.25, 0.8393], ["Te", "2e", 0.7771, 0.25, 0.4923]], "relaxed_in": "r²SCAN+rVV10", "starting_structure": "a calculated one from the Alexandria database"}, "ground_state": {"method": "r²SCAN+rVV10", "program": "our DFT code", "energy_above_hull_meV_per_atom": 55, "magnetic_order": "none"}, "notes_on_the_results": {"notes": ["The remaining notes are on the crystal's structure and ground state.", "Started from a learned potential's guess instead, DFT relaxes the crystal into another form, with space group P2_1/m and 31.76 Å³ per atom, which is 27 meV per atom lower, and which the energy above the hull doesn't count."]}, "run_times": {"this_property": ["Our DFT code, r²SCAN+rVV10 single point with Bader charges (12 atoms, 100 k-points): 22 s on 16 vCPUs (Intel Xeon)."]}}